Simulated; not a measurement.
{"formula": "Tl3Np3GeS8", "space_group": "R-3m", "property": "effective masses", "method": {"name": "r²SCAN+rVV10 without spin–orbit coupling or phonons, as the bare bands' conductivity masses, averaged over each edge's carriers at 300 K", "program": "The DFT code and BoltzTraP2 26.3.1"}, "notes": ["A carrier's mass is the harmonic mean over directions.", "The distance to the next band is the least at one k-point, among the states within 0.1 eV of the edge.", "The masses are averaged over magnetic domains.", "A density-of-states mass is that of one band with both spins which would hold as many carriers.", "The moments are held in their order, which a real crystal may have lost at 300 K. Another order, even of nearly the same energy, can halve or double a heavy mass.", "The calculated cell is nearly 2 copies of a smaller one. That folds the bands, so the next band can be the same one, brought from another wavevector.", "In reality an actinide's 5f bands are much changed by spin–orbit coupling and by correlation, which are left out, so the figures for any edge that is made of them are only a rough guide.", "The remaining notes are on the crystal's structure and ground state.", "A partly filled 5f shell has several states in r²SCAN, and a calculation can end in one that is up to 0.1 eV per atom above the lowest, with another gap and another ranking of the magnetic orders.", "The ground state's moments on neptunium are the spins alone, without the orbital moments that spin–orbit coupling brings. The real moments on neptunium, and their order, may be quite different, or they may vanish.", "r²SCAN puts the filled 5f levels of neptunium too high and the empty ones too low, so the real gap may be much wider than r²SCAN's. The ground state leaves out spin–orbit coupling, which may narrow or close its gap.", "r²SCAN+rVV10 can choose the wrong magnetic order, or give one to a crystal that really has none."], "caution": "Some of these results are doubtful; see the notes after them.", "structure": {"cell": {"a": 8.051, "c": 22.003}, "sites": [["Tl", "9d", 0.5, 0, 0.5], ["Np", "9e", 0.5, 0, 0], ["Ge", "3a", 0, 0, 0], ["S", "6c", 0, 0, 0.2658], ["S", "18h", 0.167, 0.833, 0.6028]], "relaxed_in": "r²SCAN+rVV10", "starting_structure": "a calculated one from the Alexandria database"}, "values": {"electron_mass_mₑ": 4.1, "electron_masses_by_direction_mₑ": {"in the ab plane": 2.9, "along c": 27}, "electron_density_of_states_mass_mₑ": 5.8, "effective_density_of_conduction_states_at_300_K_per_cm3": 3.5e+20, "distance_to_the_next_conduction_band_of_its_spin_eV": 0.0, "distance_to_the_conduction_bottom_of_the_other_spin_eV": 0.87, "hole_mass_mₑ": 5.5, "hole_masses_by_direction_mₑ": {"in the ab plane": 4.0, "along c": 24}, "hole_density_of_states_mass_mₑ": 3.2, "effective_density_of_valence_states_at_300_K_per_cm3": 1.4e+20, "distance_to_the_next_valence_band_of_its_spin_eV": 0.0, "distance_to_the_valence_top_of_the_other_spin_eV": 0.53}, "ground_state": {"method": "r²SCAN+rVV10", "program": "dft", "energy_above_hull_meV_per_atom": 97, "magnetic_order": "ferromagnetic", "kind_of_order_is_decided_in_this_method": false}, "notes_on_the_results": {"notes": ["Two bands of one spin meet at the conduction bottom, to within 5 meV.", "The gap of these bands, 0.27 eV, is well under HSE06's, 1.03, so their edges may be other states than the real ones, or have other shapes.", "The remaining notes are on the crystal's structure and ground state.", "The magnetic order is undecided, since an order that lay near or below parallel spins in rougher runs has no final run on this structure.", "A distortion to a lower symmetry strains the crystal by up to 0.4% and shifts atoms by up to 0.05 Å, which is averaged out in the structure that is given."], "on_the_method": {"known_error": "We have no test on magnets or on bands as narrow as its electrons' and holes', whose masses depend strongly on the functional, and whose real carriers often hop as small polarons."}}, "run_times": {"this_property": ["r²SCAN+rVV10 single point with band energies, 10 runs (30 atoms, 120 k-points, spin-polarised): from 23 min (bands at 24 k-points) to 68 min (bands at 160 k-points) on 16 vCPUs (Intel Xeon), summing to 7.8 h.", "BoltzTraP2, band interpolation and Boltzmann transport (30 atoms, 20 bands, 550 irreducible k-points): 17 s on 4 vCPUs (Intel Xeon).", "Together these used 125 vCPU-hours."]}}